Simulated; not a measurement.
{"formula": "NiIrGe", "space_group": "Pnma", "property": "electric field gradients and quadrupole couplings", "method": {"name": "r²SCAN", "program": "our DFT code", "known_error": "These runs use our DFT code's usual PAW data, as the ground state did."}, "notes": ["The gradients are for atoms at rest. Vzz is the tensor's principal value of largest size. A coupling is the size of eQVzz/h, for the isotope's tabulated quadrupole moment Q (Stone, IAEA, INDC(NDS)-0833, 2021).", "Spin–orbit coupling is left out, which can move the gradients at and beside Ir. In our tests it moved some heavy elements' by next to nothing, and Bi's in Bi₂Se₃ by over half.", "The gradients are those of the magnetic state, whose order, uneven filling of the orbitals or slight distortion can give a site a gradient or an asymmetry that the structure's symmetry forbids. Where it makes a site's atoms differ, the largest is given. An NQR line leaves out the hyperfine field of that order, which would split it."], "caution": "Some of these results are doubtful; see the notes after them.", "values": {"sites": {"Ni": {"Vzz_1e21_V_per_m2": 2.51, "asymmetry": 0.43, "isotope": "61Ni", "quadrupole_coupling_size_MHz": 9.83, "highest_NQR_line_MHz": 5.07}, "Ir": {"Vzz_1e21_V_per_m2": 8.15, "asymmetry": 0.16, "Vzz_axis": "towards a neighbouring Ge", "isotope": "191Ir", "quadrupole_coupling_size_MHz": 161, "highest_NQR_line_MHz": 80.7}, "Ge": {"Vzz_1e21_V_per_m2": 9.07, "asymmetry": 0.09, "isotope": "73Ge", "quadrupole_coupling_size_MHz": 43.0, "highest_NQR_line_MHz": 7.16}}}, "structure": {"cell": {"a": 5.2, "b": 3.937, "c": 7.637}, "sites": [["Ni", "4c", 0.038, 0.25, 0.216], ["Ir", "4c", 0.1834, 0.25, 0.5628], ["Ge", "4c", 0.195, 0.25, 0.888]], "relaxed_in": "r²SCAN", "starting_structure": "a calculated one from the Alexandria database"}, "ground_state": {"method": "r²SCAN", "program": "our DFT code", "energy_above_hull_meV_per_atom": 71, "magnetic_order": "ferromagnetic", "kind_of_order_is_decided_in_this_method": false}, "notes_on_the_results": {"notes": ["By Löwdin's projections in our DFT code, Ir's d orbitals hold 8.15 electrons, and dxy + dx²−y² − (dxz + dyz)/2 − dz² is +0.01, with z along the axis of Vzz. These counts move charge from anions to cations, so they compare only between sites with like neighbours, and to about 0.03 electron. A positive imbalance makes Vzz more positive, but uneven p orbitals, which aren't counted, often outweigh it.", "The gradient at Ir is less sure than the known error says.", "The gradient at Ni is less sure than the known error says. In our repeats of gradients over 0.3 × 10²¹ V/m² that passed our other checks, our DFT code's and VASP's sizes differed by over a quarter at 17 of 48 sites of Ni, against 4% of the sites of most other elements.", "At Ni and Ge, a coarser mesh of k-points may change the gradient by up to a quarter, or by 0.04 × 10²¹ V/m² where it is small.", "The remaining notes are on the crystal's structure and ground state.", "The magnetic order is undecided, since the lowest states are too close to rank with confidence. DFT often gives a metal weak moments that the real one lacks, so this one's may not be real."]}, "run_times": {"this_property": ["Our DFT code, r²SCAN single point with electric field gradients (12 atoms, 1,188 k-points, spin-polarised): 2.6 min on 16 vCPUs (Intel Xeon).", "Our DFT code, r²SCAN single point with electric field gradients on a coarser k-mesh as a check (12 atoms, 560 k-points, spin-polarised): 87 s on 4 vCPUs (Intel Xeon).", "Our DFT code, r²SCAN single point (12 atoms, 672 k-points, spin-polarised): 61 s on 16 vCPUs (AMD EPYC).", "Together these used 64 vCPU-minutes."]}}